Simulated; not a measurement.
{"formula": "ZnBeSi2N4", "space_group": "I-4", "property": "point defect", "of": {"defect": "interstitial H"}, "method": {"name": "HSE06 supercell at one k-point, with the atoms held where r²SCAN left them after a search in PBEsol, and corrected for its size", "program": "VASP 6.6.1, with our DFT code for the band gap and the permittivities, and pydefect 0.10.1 for the correction", "known_error": "Hydrogen's levels were 0.09 eV from measured ones on average in eight semiconductors, though in wide gaps it came out deep where a shallow state is also seen."}, "notes": ["Charges from +1 to −1 were calculated, in a supercell of 96 atoms whose images lie 9.9 Å apart. There, at one mean-value k-point, away from Γ, VASP relaxed ten defect structures with PBEsol, and then, with r²SCAN, the best at each charge that the defect held. A relaxation stops, often at its first step in the second functional, once it is predicted to gain under 4 meV more in the first or 8 meV in the second, and that gain is counted. One that runs out of steps may have up to 50 meV left. The size correction (after Kumagai and Oba) uses a static permittivity of 8.7 to 9.1 by axis.", "Only its likeliest places were calculated, so a lower one may have been missed. Only the nearest neighbours are listed, so longer bonds may be left out.", "The remaining notes are on the crystal's structure and ground state.", "The gap in r²SCAN is typically 20 to 30% too narrow, by our tests."], "caution": "Some of these results are doubtful; see the notes after them.", "values": {"host_band_gap_eV": 4.79, "stable_charges": [1, -1], "transition_levels": [{"charges": "+1/-1", "above_valence_band_eV": 3.65, "below_conduction_band_eV": 1.13}]}, "structure": {"cell": {"a": 4.24, "c": 8.256}, "sites": [["Zn", "2a", 0, 0, 0], ["Be", "2c", 0, 0.5, 0.25], ["Si", "2b", 0, 0, 0.5], ["Si", "2d", 0, 0.5, 0.75], ["N", "8g", 0.219, 0.2311, 0.6336]], "relaxed_in": "r²SCAN", "starting_structure": "a calculated one from the Open Quantum Materials Database"}, "ground_state": {"method": "r²SCAN", "program": "our DFT code", "energy_above_hull_meV_per_atom": 51, "magnetic_order": "none"}, "notes_on_the_results": {"notes": ["VASP then ran HSE06 on four of the defect's structures and on the perfect cell, with the atoms held. Those are the states that were stable in r²SCAN or might become so, and the hybrid hasn't tested any other charge. The valence-band top is the perfect cell's highest level, moved by r²SCAN's step from its k-point to the true top, and the gap of 4.8 eV is HSE06's by our DFT code.", "As the Fermi level rises through the gap, the defect's charge goes from +1 to −1. (+1/−1) lies 3.65 eV above the valence-band top and 1.13 eV below the conduction-band bottom. It takes more than one electron at once (negative U), and there the charge 0 lies 1.03 eV higher.", "Counting from the valence-band top, the study from r²SCAN's energies, in the same gap, has (+1/−1) at 3.68 eV.", "At a charge of +1, it has 1 N at 1.03 Å. At a charge of −1, it has 2 Si at 1.68 Å, 1 Be at 1.79 Å and 1 Zn at 1.83 Å.", "HSE06 often makes so wide a gap too narrow, by a few tenths of an eV or, in the widest, by over 2 eV, so levels may lie further from one edge or both than is given, and one just inside the true gap may be missed."]}, "run_times": {"this_property": ["Our DFT code, r²SCAN single point (8 atoms, 128 k-points): 6 s on 4 vCPUs (Intel Xeon Platinum 8259CL).", "Our DFT code, HSE06 single point with band energies (8 atoms, 75 k-points, bands at 3 k-points): 19 s on 16 vCPUs (AMD EPYC).", "Our DFT code, r²SCAN single point with band energies (8 atoms, 245 k-points, bands at 4 k-points): 7 s on 4 vCPUs (AMD EPYC).", "Our DFT code, r²SCAN DFPT Γ-point phonons, permittivity and Born charges with their ground state (8 atoms, 128 k-points, further k-points of its own for the field's response): 12 s on 16 vCPUs (AMD EPYC).", "pydefect, finite-size charge corrections, 16 runs: 2 to 3 s each on 4 vCPUs, summing to 38 s.", "Its runs, timed or not, include those on the perfect crystal, and the semilocal search for the defect's structures."]}}